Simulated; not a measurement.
{"formula": "ZnH2P2O7", "space_group": "C2/c", "property": "spin–orbit splittings at the band edges", "method": {"name": "r²SCAN with spin–orbit coupling", "program": "dft", "known_error": "In our tests on 11 semiconductors with no atom heavier than tellurium, r²SCAN's split-off energies were typically 5% under the measured ones (in Carrier and Wei, arXiv:cond-mat/0403409), while its gaps are usually too narrow, and its spin splittings have had only one test against measurement (Sakano et al., arXiv:1205.3005)."}, "notes": ["The bands, and so the gap, were made self-consistent with spin–orbit coupling, with no atom moved.", "The crystal has an inversion, which with time reversal keeps every level twofold, so no band's spins are split.", "Coordinates of k are in the reciprocal axes of the conventional cell.", "The remaining notes are on the crystal's structure and ground state.", "The gap in r²SCAN is typically 20 to 30% too narrow, by our tests."], "structure": {"cell": {"a": 6.929, "b": 7.752, "c": 9.23, "beta": 100.94}, "sites": [["Zn", "4a", 0, 0, 0], ["H", "8f", 0.1946, 0.2951, 0.1355], ["P", "8f", 0.1728, 0.3734, 0.6862], ["O", "4e", 0, 0.5321, 0.25], ["O", "8f", 0.0973, 0.2152, 0.6047], ["O", "8f", 0.1716, 0.1745, 0.1702], ["O", "8f", 0.2415, 0.0134, 0.8952]], "relaxed_in": "r²SCAN", "starting_structure": "a guess, made by putting other elements into another crystal's structure, and relaxing or resizing it with learned potentials"}, "values": {"r²SCAN_gap_without_the_coupling_eV": 5.99, "r²SCAN_gap_with_the_coupling_eV": 5.99, "valence_top_at": "zone-boundary point k = (0.5, 0.5, 0)", "conduction_bottom_at": "Γ", "valence_spin_splitting_meV": 0, "valence_spin_splitting_coefficient_α_eV_Å": 0, "conduction_spin_splitting_meV": 0, "conduction_spin_splitting_coefficient_α_eV_Å": 0}, "ground_state": {"method": "r²SCAN", "program": "dft", "energy_above_hull_meV_per_atom": 0, "magnetic_order": "none"}, "notes_on_the_results": {"notes": ["Without the coupling, neither edge is a threefold level that lies clear of the other bands, so no split-off energy is given."]}, "run_times": {"this_property": ["r²SCAN+SOC single point with band energies (24 atoms, 45 k-points, with a search for the band edges over many further k-points): 17 s on 16 vCPUs (AMD EPYC)."]}}